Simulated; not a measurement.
{"formula": "CaPtO3", "space_group": "Cmcm", "property": "the volume at which its energy is least, and the bulk modulus", "method": {"name": "AFQMC on the volume, starting from the crystal as relaxed in r²SCAN", "program": "Our DFT code; VASP 6.6.1", "in_general": "Auxiliary-field quantum Monte Carlo (AFQMC), without a constraint, in a supercell of up to 168 electrons, carried to the infinite crystal by Hartree–Fock and the random-phase approximation (RPA). It takes three volumes, without vibrations. For twelve simple crystals its volumes lay 0.9% above the measurements in Goldzak et al. (2022) on average, and r²SCAN's 1.2%. Its bulk moduli missed by 2% (at most 8%), and r²SCAN's by 3%. Our DFT code does the random walk, with harder atomic datasets than a ground state's, at their own cutoff. VASP gives Hartree–Fock and the RPA. Our own scripts choose the supercells, extrapolate in the basis and the k-mesh, and add the parts."}, "notes": ["Our DFT code calculated the energy by auxiliary-field quantum Monte Carlo (AFQMC) at 10.33, 11.42 and 12.62 Å³ per atom, in a supercell of 20 atoms at one k-point, with a basis made from PBEsol's orbitals. VASP carried it to the infinite crystal by the random-phase approximation (RPA) on Hartree–Fock orbitals. The cell's shape changes as it does under a slight pressure in r²SCAN. At each volume, r²SCAN relaxed the atoms."], "values": {"volume_by_AFQMC_in_Å³_per_atom": null, "correction_by_AFQMC_to_the_volume_in_%": null, "bulk_modulus_by_AFQMC_in_GPa": null}, "structure": {"cell": {"a": 3.142, "b": 9.892, "c": 7.35}, "sites": [["Ca", "4c", 0, 0.2496, 0.25], ["Pt", "4a", 0, 0, 0], ["O", "4c", 0, 0.9168, 0.25], ["O", "8f", 0, 0.372, 0.5473]], "relaxed_in": "r²SCAN", "starting_structure": "a measured one from the Crystallography Open Database"}, "notes_on_the_results": {"notes": ["Volume by AFQMC: no value, since the walk, which has no constraint, lost its mean phase in this supercell, so that its energy may be off by more than its error. The three energies give 11.4 ± 0.2 Å³ per atom and a bulk modulus of 166 ± 13 GPa, which are too unsure to count as values.", "From the smallest volume to the largest, AFQMC's energy changes by −8 meV per atom, and r²SCAN's by −12. Of AFQMC's, Hartree–Fock gives −13, the RPA's correlation 67 and the walk −62. The walks' noise in that change is 1 meV per atom."]}, "run_times": {"this_calculation": ["Our DFT code, PBEsol ground state (10 atoms, 30 k-points): 6 s on 4 vCPUs (Intel Xeon).", "Our DFT code, r²SCAN relaxation in a fixed cell, 6 runs (10 atoms, 400 k-points): from 4 s (1 step) to 22 s (3 steps) on 16 vCPUs, summing to 63 s.", "Our DFT code, free-projection AFQMC energy with its PBEsol orbitals, 3 runs (20 atoms, 1 k-point, 144 correlated electrons, 468 orbitals): from 68 min (statistical error of 0.7 meV per atom) to 79 min (statistical error of 1.3 meV per atom) on 60 vCPUs (AMD EPYC), summing to 3.7 h."]}}